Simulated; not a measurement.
{"formula": "Bi2CuSbS5", "space_group": "Cmc2_1", "property": "orbital make-up of the electronic states", "method": {"name": "r²SCAN, with Löwdin's projections of the states", "program": "our DFT code", "known_error": "In our tests on 61 crystals, our DFT code and VASP agreed within 0.05 eV on a centre and 1 point on a share nine times in ten, but another choice of orbitals often changes a share by 10 to 60% of itself, and typically moves a centre by 0.1 eV, or by 0.3 for an early metal's d and 0.7 for a metal's p."}, "notes": ["Our DFT code projects the states on free atoms' orbitals, made orthogonal by Löwdin's method, and our own script averages over energy, so counts and shares are approximate.", "A shell's centre is the mean energy of the middle 80% of its filled states, over all its element's atoms, and its marks are the means around their 10% and 90% points. Its count includes its share of the bonds, so a formally empty shell has one too.", "Energies are from the valence-band top, and states are counted down to −12 eV, or −17 for Bi 6s, Bi 6p, Sb 5s, Sb 5p and S 3p. A shell may have gaps between its marks, so its centre is a mean and needn't be a level. Weight in a distant band can pull a mark far out, and the centre too.", "The shares of the highest filled and the lowest empty state are means over any states that are degenerate with them. Those within 0.3 eV can differ, since a flatter band nearby can outweigh that state.", "The rest of the states lies in shells that aren't named, such as most elements' outer s, or in no orbital, as between the atoms. Most metals' empty p shells aren't projected on, so their neighbours' counts and shares take in part of that weight.", "These states are calculated without spin–orbit coupling, which would split Bi 6p and Sb 5p, and could mix or swap the make-up of the band edges.", "The remaining notes are on the crystal's structure and ground state.", "The ground state's two gaps alone don't show whether spin–orbit coupling has inverted the bands.", "r²SCAN puts Cu's and Ag's filled d levels too high, so such a compound's gap is typically 0.6 to 1.1 eV too narrow, and can close.", "With spin–orbit coupling a gap in r²SCAN is usually too narrow, unless the bands are inverted, so it needn't be nearer the real one than the gap without."], "values": {"filled_shells": {"Bi 6s": {"electrons_per_atom": 1.9, "centre_eV": -10.79, "lower_mark_eV": -14.3, "upper_mark_eV": -4.7}, "Bi 6p": {"electrons_per_atom": 2.2, "centre_eV": null, "lower_mark_eV": null, "upper_mark_eV": -1.4}, "Cu 3d": {"electrons_per_atom": 9.7, "centre_eV": -1.6, "lower_mark_eV": -3.4, "upper_mark_eV": -0.5}, "Sb 5s": {"electrons_per_atom": 1.9, "centre_eV": -8.52, "lower_mark_eV": -14.1, "upper_mark_eV": -1.1}, "Sb 5p": {"electrons_per_atom": 2.4, "centre_eV": null, "lower_mark_eV": null, "upper_mark_eV": -1.6}, "S 3p": {"electrons_per_atom": 4.7, "centre_eV": -3.19, "lower_mark_eV": -5.9, "upper_mark_eV": -0.9}}, "shares_within_0.3_eV_of_the_valence_band_top_percent": {"S 3p": 48, "Cu 3d": 43, "Bi 6p": 3, "Sb 5s": 2, "Sb 5p": 1, "the rest": 3}, "shares_within_0.3_eV_of_the_conduction_band_bottom_percent": {"Bi 6p": 37, "Sb 5p": 24, "S 3p": 16, "Cu 3d": 2, "Sb 5s": 1, "Bi 6s": 1, "the rest": 18}, "shares_of_the_highest_filled_state_percent": {"Cu 3d": 51, "S 3p": 47, "the rest": 2}, "shares_of_the_lowest_empty_state_percent": {"Bi 6p": 49, "Sb 5p": 16, "S 3p": 12, "Cu 3d": 4, "Sb 5s": 1, "the rest": 19}}, "structure": {"cell": {"a": 3.904, "b": 17.755, "c": 12.23}, "sites": [["Bi", "4a", 0, 0.084, 0], ["Bi", "4a", 0, 0.112, 0.3926], ["Cu", "4a", 0, 0.4278, 0.1997], ["Sb", "4a", 0, 0.229, 0.6421], ["S", "4a", 0, 0.0474, 0.5988], ["S", "4a", 0, 0.2962, 0.9566], ["S", "4a", 0, 0.3029, 0.2682], ["S", "4a", 0, 0.3702, 0.6598], ["S", "4a", 0, 0.4844, 0.3692]], "relaxed_in": "r²SCAN", "starting_structure": "a calculated one from the Alexandria database"}, "ground_state": {"method": "r²SCAN", "program": "our DFT code", "energy_above_hull_meV_per_atom": 64, "magnetic_order": "none"}, "notes_on_the_results": {"notes": ["Part of Bi 6p lies far down, among the s bands, which pull its lower mark down to −12.2 eV, and can pull its centre too, which comes out at −4.64 eV, so neither is given as a value.", "Part of Sb 5p lies far down, among the s bands, which pull its lower mark down to −13.1 eV, and can pull its centre too, which comes out at −5.07 eV, so neither is given as a value."]}, "run_times": {"this_property": ["Our DFT code, r²SCAN single point with density of states (18 atoms, 192 k-points, 1,125-point k-mesh for the density of states): 79 s on 16 vCPUs (AMD EPYC)."]}}